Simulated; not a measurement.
{"formula": "Y6Sb5S", "space_group": "C2/m", "property": "electric field gradients and quadrupole couplings", "method": {"name": "r²SCAN+rVV10", "program": "dft", "known_error": "In our tests on 74 crystals, 83 quadrupole couplings of various elements lay typically 10% from the measured ones, and within 25% four times in five, though small ones can be far off."}, "notes": ["The gradients are for atoms at rest. Vzz is the tensor's principal value of largest size. A coupling is the size of eQVzz/h, for the isotope's tabulated quadrupole moment Q (Stone, IAEA, INDC(NDS)-0833, 2021). A site's number counts its element's sites in the structure's order.", "Spin–orbit coupling is left out, which can move the gradients at and beside Sb. In our tests it moved some heavy elements' by next to nothing, and Bi's in Bi₂Se₃ by over half."], "caution": "Some of these results are doubtful; see the notes after them.", "structure": {"cell": {"a": 7.453, "b": 12.9, "c": 7.448, "beta": 109.48}, "sites": [["Y", "4i", 0.2591, 0, 0.7486], ["Y", "8j", 0.2424, 0.3383, 0.7433], ["Sb", "2a", 0, 0, 0], ["Sb", "4g", 0, 0.3296, 0], ["Sb", "4h", 0, 0.166, 0.5], ["S", "2d", 0, 0.5, 0.5]], "relaxed_in": "r²SCAN+rVV10", "starting_structure": "a calculated one from the Alexandria database"}, "values": {"sites": {"Y1": {"Vzz_1e21_V_per_m2": 3.93, "asymmetry": 0.04}, "Y2": {"Vzz_1e21_V_per_m2": 3.78, "asymmetry": 0.02}, "Sb1": {"Vzz_1e21_V_per_m2": -1.79, "asymmetry": 0.05, "Vzz_axis": "along b", "isotope": "121Sb", "quadrupole_coupling_size_MHz": 23.5, "highest_NQR_line_MHz": 7.03}, "Sb2": {"Vzz_1e21_V_per_m2": -1.21, "asymmetry": 0.67, "Vzz_axis": "at 42° to its shortest bond (to Y)", "isotope": "121Sb", "quadrupole_coupling_size_MHz": 15.9, "highest_NQR_line_MHz": 4.44}, "Sb3": {"Vzz_1e21_V_per_m2": -1.5, "asymmetry": 0.23, "Vzz_axis": "at 55° to its shortest bond (to Y)", "isotope": "121Sb", "quadrupole_coupling_size_MHz": 19.7, "highest_NQR_line_MHz": 5.86}, "S": {"Vzz_1e21_V_per_m2": null}}}, "ground_state": {"method": "r²SCAN+rVV10", "program": "dft", "energy_above_hull_meV_per_atom": 16, "magnetic_order": "none"}, "notes_on_the_results": {"notes": ["In 10²¹ V/m², Vzz comes out as +0.18 (asymmetry 0.42) at S. That isn't given as a value, since it changes much with the k-points.", "At Sb1, a coarser mesh of k-points changes the gradient by 8%.", "At Sb2, a coarser mesh of k-points changes the gradient by 24%.", "At Sb3, a coarser mesh of k-points changes the gradient by 16%.", "By Löwdin's projections, Sb1's p orbital along the axis of Vzz holds 1.33 electrons, and the two across it 1.34 each on average; Sb2's p orbital along the axis of Vzz holds 1.33 electrons, and the two across it 1.33 each on average; Sb3's p orbital along the axis of Vzz holds 1.34 electrons, and the two across it 1.34 each on average. These counts move charge from anions to cations, so they compare only between sites with like neighbours, and to about 0.03 electron. In our tests an imbalance of under 0.2 electron followed the gradient poorly.", "At Y1 and Y2, a coarser mesh of k-points may change the gradient by up to a quarter, or by 0.04 × 10²¹ V/m² where it is small."]}, "run_times": {"this_property": ["r²SCAN+rVV10 single point with electric field gradients, 2 runs (12 atoms): 19 s (288 k-points) and 26 s (576 k-points) on 16 vCPUs (AMD EPYC).", "r²SCAN+rVV10 single point (12 atoms, 288 k-points): 26 s on 16 vCPUs (AMD EPYC).", "Together these used 19 vCPU-minutes."]}}